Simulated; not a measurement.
{"formula": "CaPuF6", "space_group": "Fm-3m", "property": "magnetic ground state among collinear orders", "method": {"name": "r²SCAN", "program": "dft", "known_error": "On compounds of Ce, Yb and the actinides in our tests, it told rightly whether a magnet has a net moment or is an antiferromagnet in 29 of 41, and gave moments to 30 of 43 that have no magnetic order."}, "notes": ["The moments are spins alone, and a site's is that within a sphere whose radius is about 0.4 of its atom's shortest bond.", "The values with spin–orbit coupling rest on a further run, with no atom moved and the spins started along c. All the others leave it out. A small change in an actinide's spin doesn't show that the coupling matters little.", "A partly filled 5f shell has several states in r²SCAN, and a calculation can end in one that is up to 0.1 eV per atom above the lowest, with another gap and another ranking of the magnetic orders.", "The moments on plutonium are the spins alone, without the orbital moment, which opposes the spin and is usually as large or larger. The real moments on plutonium, and their order, may be quite different, or they may vanish.", "r²SCAN puts the filled 5f levels of plutonium too high and the empty ones too low, so the real gap may be much wider than r²SCAN's, as it was by 1.5 to 2 eV in our tests of three dioxides."], "caution": "Some of these results are doubtful; see the notes after them.", "structure": {"cell": {"a": 8.802}, "sites": [["Ca", "4a", 0, 0, 0], ["Pu", "4b", 0.5, 0.5, 0.5], ["F", "24e", 0.2558, 0, 0]], "relaxed_in": "r²SCAN", "starting_structure": "a calculated one from the Open Quantum Materials Database"}, "values": {"magnetic_order": "ferromagnetic", "kind_of_order_is_decided_in_this_method": false, "net_moment_μB_per_formula_unit": 4.0, "magnetisation_T": 0.27, "site_moments_μB": {"Pu": 3.55}, "with_spin_orbit": {"sizes_of_spin_moments_μB": {"Pu": 3.34}, "net_spin_moment_μB_per_formula_unit": 3.85}, "without_it_on_the_same_k_points": {"sizes_of_spin_moments_μB": {"Pu": 3.55}, "net_spin_moment_μB_per_formula_unit": 4.0}, "list_of_orders": [{"order": "spins opposed in half of the Pu–Pu pairs at 6.22 Å", "energy_meV_per_magnetic_atom": -0.2}, {"order": "parallel spins", "energy_meV_per_magnetic_atom": 0}, {"order": "spins opposed in 2/3 of the Pu–Pu pairs at 6.22 Å", "energy_meV_per_magnetic_atom": 0.0}]}, "ground_state": {"method": "r²SCAN", "program": "dft", "energy_above_hull_meV_per_atom": 88}, "notes_on_the_results": {"notes": ["By their coarse meshes of k-points, the list's energies can be several meV off.", "The lowest orders that were compared lie within 1 meV per magnetic atom of each other, so in this method the crystal would order only below about 10 K, if at all, unless other pairs of spins couple more strongly.", "The magnetic order is undecided, since the lowest states are too close to rank with confidence. One of them has opposed spins and no net moment, and the values are for another.", "No state is clearly lower than this one, of those found from three collinear starts. The list's distances and energies, per Pu, are from rougher runs with fewer k-points, on the structure to which parallel spins first relaxed. With the two compared states relaxed and with the full k-points, the best other state lies 0.1 meV per Pu lower. That is so slight that parallel spins are shown by convention.", "Parallel spins gain 7.7 meV per Pu by a distortion that changes the crystal's symmetry, to which an opposed order led, and the comparison allows for that. Much of that gain may come from another filling of the f orbitals, and not from the atoms' moves.", "A distortion to a lower symmetry strains the crystal by up to 1.1%, which is averaged out in the structure that is given."]}}